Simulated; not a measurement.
{"formula": "Ra2AmIrO6", "space_group": "Fm-3m", "property": "magnetic ground state among collinear orders", "method": {"name": "r²SCAN", "program": "dft", "known_error": "On compounds of Ce, Yb and the actinides in our tests, it told rightly whether a magnet has a net moment or is an antiferromagnet in 29 of 41, and gave moments to 30 of 43 that have no magnetic order."}, "notes": ["The moments are spins alone, and a site's is that within a sphere whose radius is about 0.4 of its atom's shortest bond. That holds only a third to three quarters of a 4d or 5d ion's spin.", "The values with spin–orbit coupling rest on a further run, with no atom moved and the spins started along c. All the others leave it out.", "The polarisation is averaged over about 0.1 eV.", "Nearly all the compounds of Am and Ra from which the hull is built are copies of like elements' compounds, so a missing competing phase is likelier than usual.", "A partly filled 5f shell has several states in r²SCAN, and a calculation can end in one that is up to 0.1 eV per atom above the lowest, with another gap and another ranking of the magnetic orders. In our tests against measurement, r²SCAN bound trivalent americium too weakly, by about 0.8 eV for each Am atom, and tetravalent by 0.4. So it can make americium divalent where it really isn't.", "The moments on americium are the spins alone, without the orbital moment. In trivalent americium, the usual kind, the orbital moment cancels the spin, so americium may really have no moment.", "Without a U, r²SCAN can turn an insulating oxide or halide with moments into a metal.", "The magnetic orders were compared without spin–orbit coupling, which is strong on Ir, and can change which is lowest.", "r²SCAN can give a metal moments that are too large, or that the real one lacks, and can choose the wrong order."], "caution": "Some of these results are doubtful; see the notes after them.", "structure": {"cell": {"a": 8.501}, "sites": [["Ra", "8c", 0.25, 0.25, 0.25], ["Am", "4a", 0, 0, 0], ["Ir", "4b", 0.5, 0.5, 0.5], ["O", "24e", 0.2651, 0, 0]], "relaxed_in": "r²SCAN", "starting_structure": "a guess, made by putting other elements into another crystal's structure, with its cell estimated from like compounds, by learned potentials and a fit to DFT's volumes"}, "values": {"magnetic_order": "ferrimagnetic", "kind_of_order_is_decided_in_this_method": true, "net_moment_μB_per_formula_unit": 4.0, "magnetisation_T": 0.3, "site_moments_μB": {"Am": 5.04, "Ir": -0.66, "O": -0.13}, "spin_polarisation_at_fermi_level_percent": 100, "whole_band_gap_of_the_insulating_spin_eV": 3.46, "with_spin_orbit": {"sizes_of_spin_moments_μB": {"Am": 4.73, "Ir": 0.55}, "net_spin_moment_μB_per_formula_unit": 3.96}, "without_it_on_the_same_k_points": {"sizes_of_spin_moments_μB": {"Am": 5.04, "Ir": 0.66}, "net_spin_moment_μB_per_formula_unit": 4.0}, "list_of_orders": [{"order": "the ground state's order (spins opposed in all of the Am–Ir pairs at 4.25 Å and none of the Ir–Ir pairs at 6.01 Å)", "energy_meV_per_magnetic_atom": 0}, {"order": "spins opposed in 2/3 of the Am–Ir pairs at 4.25 Å and 2/3 of the Ir–Ir pairs at 6.01 Å", "energy_meV_per_magnetic_atom": 74}, {"order": "spins opposed in 2/3 of the Am–Ir pairs at 4.25 Å and none of the Ir–Ir pairs at 6.01 Å (0.5 μB on only half of the Ir)", "energy_meV_per_magnetic_atom": 92}]}, "ground_state": {"method": "r²SCAN", "program": "dft", "energy_above_hull_meV_per_atom": 3}, "notes_on_the_results": {"notes": ["By their coarse meshes of k-points, the list's energies can be several meV off.", "Spins are opposed in all of the Am–Ir pairs at 4.25 Å and in none of the Am–Am pairs at 6.01 Å. The pairs that O bridges at over 140° are Am–O–Ir at 4.25 Å (180°), all opposed.", "This is the lowest state found from six collinear starts. The list's distances and energies, per Am or Ir atom, are from rougher runs with fewer k-points, on the structure relaxed from parallel spins. Some spins of a parallel start turned over by themselves, so there is no relaxed parallel state to compare with. The list leaves out further states, from +126 up.", "It is a half-metal, with its gap in the minority spin. r²SCAN puts the filled 5f levels of americium too high and the empty ones too low, which can close a gap, and then makes its magnetic order and spin polarisation unreliable."]}}